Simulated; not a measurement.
{"formula": "NaYbGeO4", "space_group": "Pnma", "property": "band gap", "method": {"name": "HSE06, without phonons or spin–orbit coupling", "program": "dft", "known_error": "We have no test on such magnets, and in our tests on 44 magnetic insulators of 3d metals HSE06 missed the measured gap by 0.7 eV on average."}, "notes": ["Spin–orbit coupling, which is left out, splits a partly filled f shell, and may change this gap markedly.", "The remaining notes are on the crystal's structure and ground state.", "r²SCAN binds trivalent Yb too weakly, by about 0.6 eV for each Yb atom beyond its usual error, and divalent YbCl₂ by 0.4, in our tests against measurement. It also puts Yb's filled 4f levels too high, which narrows the gap of a compound of divalent Yb or closes it.", "r²SCAN can choose the wrong magnetic order, or give one to a crystal that really has none."], "caution": "The crystal's structure or ground state is in some doubt; see the notes after the results.", "values": {"band_gap_eV": 5.0, "gap_type": "direct", "valence_top_at": "Γ", "conduction_bottom_at": "Γ", "least_direct_gap_eV": 5.0, "band_gap_with_spin_orbit_eV": null}, "structure": {"cell": {"a": 11.28, "b": 6.374, "c": 5.22}, "sites": [["Na", "4a", 0, 0, 0], ["Yb", "4c", 0.2233, 0.25, 0.4984], ["Ge", "4c", 0.4031, 0.25, 0.054], ["O", "4c", 0.0477, 0.25, 0.327], ["O", "4c", 0.3903, 0.25, 0.7242], ["O", "8d", 0.1736, 0.5404, 0.7095]], "relaxed_in": "r²SCAN", "starting_structure": "a calculated one from the Materials Project"}, "ground_state": {"method": "r²SCAN", "program": "dft", "energy_above_hull_meV_per_atom": 0, "band_gap_eV": 0.86, "band_gap_with_spin_orbit_eV": 0.66, "magnetic_order": "ferromagnetic", "kind_of_order_is_decided_in_this_method": false}, "notes_on_the_results": {"notes": ["Both edges belong to the minority spin.", "HSE06 with spin–orbit coupling isn't set up here for magnets. The change that the coupling makes in r²SCAN would leave a gap of 4.80 eV, but what it does to this partly filled shell there needn't hold in HSE06.", "The remaining notes are on the crystal's structure and ground state.", "The magnetic order is undecided, since the lowest states are too close to rank with confidence.", "The ground state's band edges weren't searched for again with spin–orbit coupling, so its gap with that may be too wide."]}, "run_times": {"this_property": ["HSE06 single point with band energies (28 atoms, 24 k-points, bands at 4 k-points, spin-polarised): 17 min on 16 vCPUs (AMD EPYC)."]}}